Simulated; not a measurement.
{"formula": "MgZnO2", "space_group": "Pmc2_1", "property": "a dopant's or impurity's charge states, levels and formation energy", "of": {"defect": "Sc on Mg's site"}, "series": ["Guests on Mg's site in MgZnO2 (Pmc2_1)", "Sc on Mg's site in different crystals"], "results": {"r²SCAN": {"method": {"name": "r²SCAN supercell at one k-point, searched from several starting structures in PBEsol, corrected for its size, and set against HSE06's band edges, with the energies of the states that are stable or nearly so from a larger supercell of 160 atoms", "program": "VASP 6.6.1 for the supercells and the alignment of the band edges, and our DFT code for the host's permittivities, gap in HSE06 and competing phases, with our own scripts for the search, the relaxations and the size correction", "known_error": "As it's run here, 16 levels of single donors were 0.12 eV from measured ones on average, or 39% of their mean depth. It gave no value for 4 more, which may be the harder ones. The tests of the method as it's run here weren't blind: the calculation, and our rules for which values count, were refined after results on those cases had been seen, though nothing was fitted to them. With earlier builds and no larger supercell, a blind test missed our pass mark on 20 donors, whose depths were 0.15 eV from measured ones on average (75% of the mean depth). Formation energies were checked only for 8 interstitial 3d metals in Si, and were 0.43 eV (16%) from measured ones on average, and mostly too low.", "formation_energies": "They are VASP's, all lowered by 0.20 eV, which is our DFT code's difference from it on single points at a charge of +1, each with its own elements. That is because VASP's PAW files here are lighter."}, "values": {"host_band_gap_in_HSE06_eV": 3.87, "stable_charges": [1, 0], "further_charges_may_be_stable": true, "transition_levels": [{"charges": "+1/0", "rests_on": "a hydrogen-like model with r²SCAN's band mass", "above_valence_band_eV": 3.78, "below_conduction_band_eV": 0.08, "kind": "shallow donor"}], "formation_energy_with_fermi_level_at_valence_band_top_eV": {"+1": -2.65, "0": 1.14}, "formation_energy_with_fermi_level_in_mid_gap_eV": -0.71, "growth_for_these_energies": {"favours_the_defect": "most", "chemical_potentials_from_elements_at_0_K_eV": {"Sc": -4.73, "Mg": -2.66}, "in_equilibrium_with": ["the phases into which the crystal would decompose, in its place", "elemental Zn", "solid ZnO from the Materials Project", "solid MgO from the Materials Project", "solid Sc₂O₃ from the Materials Project"]}}, "bader_charges": {"method": "Bader's partition of r²SCAN's density in our DFT code, on VASP's structures and spins, in units of e. They are usually much smaller than formal charges.", "by_the_cell's_charge": {"+1": {"guest": 2.03, "atom_that_it_replaces": 1.74, "nearest_neighbours": [{"element": "O", "count": 4, "mean_charge": -1.41, "in_the_perfect_crystal": -1.5}]}}}, "second_code": {"method": "Our DFT code repeated the stable states in r²SCAN as single points on VASP's structures and spins, with its own PAW files and its own energies of the elements. It then searched each for a lower electronic state, with the spin free and the atoms held. The structures, the band edges, any change in a larger supercell and any hydrogen-like estimate are taken from the first calculation, so those aren't checked.", "formation_energy_from_the_elements_in_mid_gap": {"VASP_eV": -2.58, "dft_eV": -2.78, "difference_as_percent": -7.7}, "search_by_charge": {"+1": "It found no state more than 0.05 eV lower."}}}, "HSE06": {"method": {"name": "HSE06 supercell at one k-point, with the atoms relaxed from where r²SCAN left them after a search in PBEsol, and corrected for its size, with r²SCAN's changes of energy in a larger supercell of 160 atoms", "program": "Our DFT code, after the semilocal runs in VASP 6.6.1, with our own scripts for the search, the relaxations and the size correction", "known_error": "As it's run here, 19 levels of single donors were 0.10 eV from measured ones on average, or 32% of their mean depth. It gave no value for 1 more, which may be the harder ones. The tests of the method as it's run here weren't blind: the calculation, and our rules for which values count, were refined after results on those cases had been seen, though nothing was fitted to them. With an earlier build of VASP, no larger supercell and the atoms held, a blind test missed our pass mark on 20 donors, whose depths were 0.13 eV from measured ones on average (59% of the mean depth)."}, "values": {"host_band_gap_eV": 3.87, "stable_charges": [1, 0], "further_charges_may_be_stable": true, "transition_levels": [{"charges": "+1/0", "rests_on": "a hydrogen-like model with r²SCAN's band mass", "above_valence_band_eV": 3.78, "below_conduction_band_eV": 0.08, "kind": "shallow donor"}]}, "second_code": {"method": "For a random sample, VASP repeated this study in HSE06 with its own PAW files, from the same structures of r²SCAN's, which it relaxed. It shares the host's gap, the step from the supercell's k-point to the valence-band top, the permittivity and r²SCAN's changes in a larger supercell. It tried only the spins that r²SCAN had, and made no search for a lower state.", "formation_energy_from_the_elements_in_mid_gap": {"dft_eV": -2.95, "VASP_eV": -2.84, "difference_as_percent": 3.8}, "result": "Neither code has a settled deep level."}}, "DD-RSH-CAM": {"method": {"name": "DD-RSH-CAM supercell at one k-point, with the atoms relaxed from where r²SCAN left them after a search in PBEsol, and corrected for its size, with r²SCAN's changes of energy in a larger supercell of 160 atoms", "program": "Our DFT code, after the semilocal runs in VASP 6.6.1, with our own scripts for the search, the relaxations and the size correction", "known_error": "As it's run here, 20 levels of single donors were 0.15 eV from measured ones on average, or 50% of their mean depth, and mostly too deep. The tests of the method as it's run here weren't blind: the calculation, and our rules for which values count, were refined after results on those cases had been seen, though nothing was fitted to them. With an earlier build of VASP, no larger supercell and the atoms held, a blind test missed our pass mark on 17 donors, whose depths were 0.19 eV from measured ones on average (79% of the mean depth)."}, "values": {"host_band_gap_eV": 5.73, "stable_charges": [1, 0], "further_charges_may_be_stable": true, "transition_levels": [{"charges": "+1/0", "rests_on": "a hydrogen-like model with r²SCAN's band mass", "above_valence_band_eV": 5.65, "below_conduction_band_eV": 0.08, "kind": "shallow donor"}]}, "second_code": {"method": "For a random sample, VASP repeated this study in DD-RSH-CAM with its own PAW files, from the same structures of r²SCAN's, which it relaxed. It shares the host's gap, the step from the supercell's k-point to the valence-band top, the permittivity and r²SCAN's changes in a larger supercell. It tried only the spins that r²SCAN had, and made no search for a lower state.", "result": "Neither code has a settled deep level."}}}, "agreement": "The functionals r²SCAN, HSE06 and DD-RSH-CAM agree that this defect can turn positive (a donor level), and that it is stable at a charge of +1 and 0. A level counts here however deep it is, and needn't dope the crystal. Further charges may be stable in each. The one level that can be compared is (+1/0): r²SCAN, HSE06 and DD-RSH-CAM make it shallow by the same hydrogen-like model, and differ by 1% of the gap. These results aren't independent: the hybrids start from r²SCAN's structures and spins, or from each other's, and try no other charge, and r²SCAN takes HSE06's band edges.", "formation_energy_from_the_elements_in_mid_gap": {"about": "The guest comes from its element at 0 K, and any atom that it replaces returns to its own, so no compound limits their chemical potentials. The Fermi level is in the middle of HSE06's gap, and each method has its own lowest charge there. The elements have r²SCAN's structures and magnetic orders in each method, but for weak moments and moves worth under 0.05 eV, and any change that r²SCAN found in a larger supercell is added in each. Unless it's noted otherwise, the r²SCAN and rev-vdW-DF2 values are VASP's, shifted by our DFT code's difference from it on single points in r²SCAN. The HSE06 value comes from the same code and supercells as its levels, with no dispersion forces. The rev-vdW-DF2 value comes from single points in VASP on r²SCAN's structures and spins, at each charge within 0.5 eV of the lowest in r²SCAN. HSE06's and rev-vdW-DF2's formation energies haven't been checked against measurements. HSE06's value rests on elemental Sc, and a hybrid is poorly suited to a metal with partly filled d bands.", "r²SCAN": {"program": "VASP, shifted towards our DFT code", "charge": 1, "energy_eV": -2.78}, "HSE06": {"program": "our DFT code", "charge": 1, "energy_eV": -2.95, "by_charge_with_fermi_level_at_valence_band_top_eV": {"+1": -4.89}}, "rev-vdW-DF2": {"program": "VASP, shifted towards our DFT code", "charge": 1, "energy_eV": -2.64}, "agreement": {"on_the_sign": "they agree", "spread_eV": 0.31, "spread_as_percent_of_the_mean_size": 11}}, "explaining_quantities": {"about": "These are for the first supercell, and the charges that came out stable, except those whose energy is only an estimate. Each functional relaxes from the last one's structure, and stops once it's predicted to gain under 8 meV more (16 in r²SCAN, after its first step), so distances may be a few hundredths of an Å off its own minimum, or still the last one's. One k-point can split bonds that should be equal, by as much as 6% for a soft centre in a narrow gap, and so a splitting of that size doesn't show a real distortion. A guest's move off its site may be false too. Orbitals are Kohn–Sham ones at the supercell's one k-point, which misses the band edges, and count from that functional's own valence-band top with no correction for the cell's charge, so they aren't transition levels. The nearest atoms needn't all be bonded.", "host_band_edges_on_r²SCAN's_structure_with_the_mean_potentials_aligned": {"r²SCAN": {"valence_band_top_eV": 0.0, "conduction_band_bottom_eV": 2.66}, "HSE06": {"valence_band_top_eV": -0.92, "conduction_band_bottom_eV": 2.95}}, "host_static_permittivity_in_r²SCAN_principal_values": [6.5, 6.9, 7.7], "r²SCAN": {"moments_and_shares": "within VASP's atomic spheres", "nearest_atoms_of_the_replaced_atom_Å": {"O": [1.96, 1.96, 1.97, 1.97]}, "by_charge": {"+1": {"nearest_atoms_Å": {"O": [2.0, 2.0, 2.01, 2.02]}, "guest_off_its_site_Å": 0.04, "largest_move_of_a_host_atom_Å": 0.08, "the_cell's_moment_μB": 0, "highest_filled_orbital": {"eV": -0.13, "percent_on_the_guest": 0}, "lowest_empty_orbital": {"eV": 3.42, "percent_on_the_guest": 2}}}}, "HSE06": {"moments_and_shares": "Hirshfeld's and Voronoi's, in our DFT code", "nearest_atoms_of_the_replaced_atom_Å": {"O": [1.96, 1.96, 1.97, 1.98]}, "by_charge": {"+1": {"nearest_atoms_Å": {"O": [1.98, 1.98, 1.98, 1.99]}, "guest_off_its_site_Å": 0.04, "largest_move_of_a_host_atom_Å": 0.07, "the_cell's_moment_μB": 0, "highest_filled_orbital": {"eV": -0.13, "percent_on_the_guest": 0}, "lowest_empty_orbital": {"eV": 4.66, "percent_on_the_guest": 1}}}}, "DD-RSH-CAM": {"moments_and_shares": "Hirshfeld's and Voronoi's, in our DFT code", "nearest_atoms_of_the_replaced_atom_Å": {"O": [1.96, 1.96, 1.96, 1.97]}, "by_charge": {"+1": {"nearest_atoms_Å": {"O": [1.98, 1.98, 1.98, 1.99]}, "guest_off_its_site_Å": 0.04, "largest_move_of_a_host_atom_Å": 0.07, "the_cell's_moment_μB": 0, "highest_filled_orbital": {"eV": -0.17, "percent_on_the_guest": 0}, "lowest_empty_orbital": {"eV": 6.54, "percent_on_the_guest": 1}}}}}, "structure": {"host": {"relaxed_in": "r²SCAN", "relaxed_by": "our DFT code", "cell": {"a": 3.265, "b": 5.614, "c": 5.153}, "sites": [["Mg", "2a", 0, 0.1706, 0], ["Zn", "2b", 0.5, 0.333, 0.5002], ["O", "2a", 0, 0.1638, 0.6163], ["O", "2b", 0.5, 0.3324, 0.1146]], "starting_structure": "an ordered model of a disordered alloy, made by putting other elements into a structure from the Materials Project or the Crystallography Open Database and relaxing it with the learned potential PET-OMat"}, "defect_in_r²SCAN": {"supercell_vectors_Å": [[-6.529, 5.614, 5.153], [-6.529, 5.614, -5.153], [-6.529, -5.614, 5.153]], "the_16_nearest_atoms_from_the_guest_by_charge_Å": {"+1": [["O", -1.68, 0.93, 0.56], ["O", 1.68, 0.93, 0.56], ["O", 0.0, -1.92, 0.58], ["O", 0.0, -0.05, -2.02], ["O", 0.0, -0.04, 3.07], ["Zn", 1.67, 0.93, 2.59], ["Zn", -1.67, 0.93, 2.59], ["Mg", 0.0, -1.95, 2.58], ["Zn", -1.67, 0.93, -2.66], ["Zn", 1.67, 0.93, -2.66], ["Zn", 1.66, 2.85, -0.05], ["Zn", -1.66, 2.85, -0.05], ["Mg", 0.0, -1.94, -2.66], ["Mg", -3.31, -0.01, -0.04], ["Mg", 3.32, -0.01, -0.04], ["Zn", -1.67, -2.87, -0.05]]}}}, "notes": {"on all the methods": ["Charges from +1 to −1 were calculated, in a supercell of 64 atoms whose images lie 10.0 Å apart. There, at one mean-value k-point, away from Γ, VASP relaxed 16 defect structures with PBEsol, and then, with r²SCAN, the best at each charge that the defect held. A relaxation stops, often at its first step in the second functional, once it is predicted to gain under 4 meV more in the first or 8 meV in the second (16 after its first step), and that gain is counted. One that runs out of steps may have up to 50 meV left. The size correction (after Kumagai and Oba) uses a static permittivity of 6.5 to 7.7 by axis. Of the structures in PBEsol, 4 began from random distortions, at a charge of +1. Where PBEsol left other forms near the best there, the lowest few were relaxed in r²SCAN too. That stage found no clearly lower state that is counted.", "Only the nearest neighbours are listed, so longer bonds may be left out.", "Every value leaves out spin–orbit coupling, which in r²SCAN hardly changes the host's gap.", "The host was relaxed with its symmetry kept. On a coarser k-mesh that both codes took, VASP's gap with the supercell's PAW files differs from our DFT code's in HSE06 by −0.040 eV (−1.0%), and in DD-RSH-CAM by −0.059 eV (−1.0%). The conduction-band bottom is set by our DFT code's gap, so depths below it from VASP's cells would change by as much against VASP's own.", "DD-RSH-CAM's share of exact exchange comes from the electronic permittivity in r²SCAN, and wasn't made self-consistent. Fitted to the screening in the random-phase approximation on r²SCAN's bands, its inverse range is 1.39 Å⁻¹.", "The search can still miss a lower structure. In 91 settled defects of a random sample, twelve further random starting structures at each charge that they held lowered the least energy at some Fermi level by over 0.1 eV in 11, in r²SCAN's first supercell. The median of those falls was 0.4 eV (17% of the gap), and the largest 1.9 eV. Counting unstable charges too, 27 of 424 states fell by over 0.1 eV. This record's values include no such further random structures.", "To scale any error here, 0.1 eV is 2.6% of this crystal's gap in HSE06. The tests and other runs of ours that the methods' notes cite mostly used earlier builds of the programs."], "on r²SCAN": ["Aligned by the mean electrostatic potential, HSE06's valence-band top lies 0.92 eV below r²SCAN's, and its conduction-band bottom 0.29 eV above r²SCAN's, whose gap is 2.66 eV with the supercell's settings. Unless it is said below, a deep level stays put while those edges move, so its depth changes by that edge's shift.", "With r²SCAN, VASP also relaxed the states that are stable or nearly so in a larger supercell, of 160 atoms whose images lie 13.1 Å apart, and corrected them likewise. That changed their energies by −0.02 eV at +1. The results include those changes, while the structures are the first cell's. Any other charge takes the change of the nearest one that was repeated. Counting from the valence-band top, the first cell alone gave (+1/0) shallow, about 0.084 eV from the conduction-band bottom by a hydrogen-like model.", "The level (+1/0) is shallow: no deeper state of its electron was found by a search that began in PBEsol, and a hydrogen-like model with a calculated band mass of 0.3 free-electron masses binds it by roughly 0.084 eV.", "At a charge of +1, it has 4 O at 2.01 Å, where Mg had 4 O at 1.97 Å.", "These energies put the crystal 51 meV per atom above its competing phases of other formulas, so it is taken as level with them, which narrows the chemical potentials' range or fixes them.", "Where Sc has a partly filled d or f shell, its levels are less sure, since r²SCAN misplaces such a shell. At a charge of −1 the extra electrons spread widely from each of the search's usual starting structures that settled in PBEsol, whose conduction band lies too low. So four distorted starting structures were relaxed again at a k-point where that band lies 1.02 eV higher. None gave a settled structure with those electrons localised in the gap. A DX centre isn't ruled out.", "O₂ is taken as no richer than at 1000 K and 1 bar, and all else is at 0 K. With the Fermi level less than 2.65 eV above the valence-band top its energy is below zero, so it would form until it had pushed the Fermi level back. No growth is in equilibrium with so unstable a crystal. ", "HSE06 often makes so wide a gap too narrow, by a few tenths of an eV or, in the widest, by over 2 eV, so levels may lie further from one edge or both than is given, and one just inside the true gap may be missed. The edges' error also passes into the formation energies of charged states, and of those with a shallow or localised carrier.", "The chemical potentials rest on energies at 0 K in r²SCAN, by our DFT code, of the elements, the host and any competing phases, each relaxed within its symmetry and searched for lower magnetic states in small cells. Those phases were picked from lists of known and predicted crystals by earlier calculations and learned potentials' estimates, so one may have been missed. Unmeasured cells that seem to be only the host with a little of the guest weren't counted."], "on HSE06": ["Our DFT code then relaxed the perfect cell and two of the defect's structures in HSE06, on the same lattice. The perfect cell's atoms moved by up to 0.01 Å, which gained 0.01 eV, and the defect's structures were given the same moves beforehand. The valence-band top and the gap of 3.87 eV are HSE06's by our DFT code for the crystal's own cell, whose atoms were relaxed likewise, but on a k-mesh and with its symmetry kept. That hardly changed the gap.", "At each structure's end our DFT code searched for a lower electronic state, with the net spin free. The atoms were held in that search, so it can miss a state that is lower only once they have moved. For the states that count it found none more than 0.03 eV lower.", "With r²SCAN, VASP also relaxed the states that are stable or nearly so in a larger supercell, of 160 atoms whose images lie 13.1 Å apart, and corrected them likewise. That changed their energies by −0.02 eV at +1. HSE06 wasn't run in that cell, and its energies at those charges are given the same changes. Any other charge takes the change of the nearest one that was repeated.", "As the Fermi level rises through the gap, the defect's charge goes from +1 to 0. (+1/0) is shallow: no deeper state of its electron was found, and a hydrogen-like model with a calculated band mass of 0.3 free-electron masses binds it by roughly 0.084 eV. No negative state was found to be stable in the gap.", "Counting from the valence-band top, the study from r²SCAN's energies, in the same gap, has (+1/0) shallow, about 0.084 eV from the conduction-band bottom by a hydrogen-like model.", "At a charge of +1, it has 4 O at 1.98 Å, where Mg had 4 O at 1.97 Å.", "In HSE06 some of the charge is in a band at a charge of 0, so that state is left out.", "The defect's own relaxation in HSE06 gained 0.04 eV at +1.", "Where Sc has a partly filled d or f shell, its levels are less sure, since its starting structures and spins come from semilocal functionals, and a hybrid too can misplace such a shell. At a charge of −1 the extra electrons spread widely from each of the search's usual starting structures that settled in PBEsol, whose conduction band lies too low. So four distorted starting structures were relaxed again at a k-point where that band lies 1.02 eV higher. None gave a settled structure with those electrons localised in the gap. A DX centre isn't ruled out.", "These further numbers aren't settled. A state at a charge of 0 isn't counted, since some of the charge is in a band. If it is counted, then by HSE06's own states, at +1 and 0, (+1/0) lies 0.40 eV inside the conduction band. The energy of so spread an electron depends on the cell. At its one k-point, the perfect crystal's lowest empty level lies 0.88 eV above the conduction-band bottom, and the electron gains up to 0.17 eV by exchange with itself.", "A shallow level's depth isn't the hybrid's own, since the model takes the mass and permittivity that the study in r²SCAN used. HSE06 often makes so wide a gap too narrow, by a few tenths of an eV or, in the widest, by over 2 eV, so levels may lie further from one edge or both than is given, and one just inside the true gap may be missed."], "on DD-RSH-CAM": ["Our DFT code then relaxed the perfect cell and two of the defect's structures in DD-RSH-CAM, on the same lattice. The perfect cell's atoms moved by up to 0.01 Å, which gained 0.01 eV, and the defect's structures were given the same moves beforehand. The valence-band top and the gap of 5.73 eV are DD-RSH-CAM's by our DFT code for the crystal's own cell, whose atoms were relaxed likewise, but on a k-mesh and with its symmetry kept. That widened the gap by 0.01 eV. DD-RSH-CAM's share of exact exchange falls from 100% at short range to 30% at long range, which is the inverse of the crystal's electronic permittivity, and is half way between at 0.3 Å.", "At each structure's end our DFT code searched for a lower electronic state, with the net spin free. The atoms were held in that search, so it can miss a state that is lower only once they have moved. For the states that count it found none more than 0.03 eV lower.", "With r²SCAN, VASP also relaxed the states that are stable or nearly so in a larger supercell, of 160 atoms whose images lie 13.1 Å apart, and corrected them likewise. That changed their energies by −0.02 eV at +1. DD-RSH-CAM wasn't run in that cell, and its energies at those charges are given the same changes. Any other charge takes the change of the nearest one that was repeated.", "As the Fermi level rises through the gap, the defect's charge goes from +1 to 0. (+1/0) is shallow: no deeper state of its electron was found, and a hydrogen-like model with a calculated band mass of 0.3 free-electron masses binds it by roughly 0.084 eV. No negative state was found to be stable in the gap.", "Counting from the valence-band top, the study from r²SCAN's energies, in HSE06's gap of 3.9 eV, has (+1/0) shallow, about 0.084 eV from the conduction-band bottom by a hydrogen-like model.", "At a charge of +1, it has 4 O at 1.98 Å, where Mg had 4 O at 1.97 Å.", "In DD-RSH-CAM some of the charge is in a band at a charge of 0, so that state is left out.", "The defect's own relaxation in DD-RSH-CAM gained 0.04 eV at +1.", "Where Sc has a partly filled d or f shell, its levels are less sure, since its starting structures and spins come from semilocal functionals, and a hybrid too can misplace such a shell. At a charge of −1 the extra electrons spread widely from each of the search's usual starting structures that settled in PBEsol, whose conduction band lies too low. So four distorted starting structures were relaxed again at a k-point where that band lies 1.02 eV higher. None gave a settled structure with those electrons localised in the gap. A DX centre isn't ruled out.", "These further numbers aren't settled. A state at a charge of 0 isn't counted, since some of the charge is in a band. If it is counted, then by DD-RSH-CAM's own states, at +1 and 0, (+1/0) lies 0.01 eV below the conduction-band bottom. The energy of so spread an electron depends on the cell. At its one k-point, the perfect crystal's lowest empty level lies 0.90 eV above the conduction-band bottom, and the electron gains up to 0.57 eV by exchange with itself.", "A shallow level's depth isn't the hybrid's own, since the model takes the mass and permittivity that the study in r²SCAN used. In our tests on oxides of Zn, Cd or main-group metals, DD-RSH-CAM's gap was usually wider than the measured one, in nine of them by 0.7 eV on average. So this gap may be too wide, and levels may lie nearer one edge or both than is given."]}, "run_times": ["HSE06 single point, with a search for lower states, in our DFT code (64 atoms): 159 s on 8 vCPUs (AMD EPYC).", "HSE06 relaxation, with a search for lower states, in our DFT code (64 atoms): 133 s on 8 vCPUs (AMD EPYC).", "HSE06 band edges of the host in our DFT code (8 atoms): 12 s on 16 vCPUs (AMD EPYC).", "HSE06 relaxation of the host's own cell in our DFT code (8 atoms): 16 s on 8 vCPUs (AMD EPYC).", "HSE06 band edges of the host in our DFT code (8 atoms): 24 s on 8 vCPUs (AMD EPYC).", "HSE06 relaxation, with a search for lower states, in our DFT code, 2 runs (64 atoms): 20 to 26 s each on one H200.", "DD-RSH-CAM single point, with a search for lower states, in our DFT code (64 atoms): 240 s on 8 vCPUs (AMD EPYC).", "DD-RSH-CAM relaxation, with a search for lower states, in our DFT code (64 atoms): 191 s on 8 vCPUs (AMD EPYC).", "DD-RSH-CAM band edges of the host in our DFT code (8 atoms): 14 s on 16 vCPUs (AMD EPYC).", "DD-RSH-CAM relaxation of the host's own cell in our DFT code (8 atoms): 81 s on 8 vCPUs (Intel Xeon).", "DD-RSH-CAM band edges of the host in our DFT code (8 atoms): 54 s on 8 vCPUs (Intel Xeon).", "DD-RSH-CAM relaxation, with a search for lower states, in our DFT code, 2 runs (64 atoms): 22 to 38 s each on one H200.", "HSE06 single point of a reference in our DFT code, 2 runs (2 atoms): 24 to 34 s each on 8 vCPUs (AMD EPYC).", "r²SCAN single point, with a search for lower states, in our DFT code, 2 runs (64 atoms): 28 to 29 s each on 8 vCPUs (AMD EPYC).", "r²SCAN single point of a reference in our DFT code, 2 runs (2 atoms): 4 to 11 s each on 8 vCPUs (AMD EPYC)."]}